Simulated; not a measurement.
{"formula": "Ba4YMn3O12", "space_group": "R-3m", "property": "band gap", "method": {"name": "HSE06, without phonons or spin–orbit coupling", "program": "dft", "known_error": "In our tests on 44 magnetic insulators of 3d metals, HSE06 missed the measured gap, mostly an edge of absorption, by 0.7 eV on average, and was usually too wide."}, "notes": ["Those differ slightly, which adds to the error of any difference between the runs, and can by itself fail a check.", "Whether the gap is direct is judged in the zone of the magnetic cell, which is twice as large as the crystal's primitive cell and folds its bands.", "HSE06 can hold up moments and open a false gap in a compound that is really a metal, as many with one d electron or a mixed valence are.", "The remaining notes are on the crystal's structure and ground state.", "r²SCAN+U can choose the wrong magnetic order, or give one to a crystal that really has none."], "caution": "The crystal's structure or ground state is in some doubt; see the notes after the results.", "structure": {"cell": {"a": 5.81, "c": 28.509}, "sites": [["Ba", "6c", 0, 0, 0.1304], ["Ba", "6c", 0, 0, 0.2834], ["Y", "3a", 0, 0, 0], ["Mn", "3b", 0, 0, 0.5], ["Mn", "6c", 0, 0, 0.4114], ["O", "18h", 0.1462, 0.8538, 0.4579], ["O", "18h", 0.1548, 0.8452, 0.622]], "relaxed_in": "r²SCAN+U (U = 1.7 eV on Mn)", "starting_structure": "a guess, made by putting other elements into another crystal's structure, and relaxing or resizing it with learned potentials"}, "values": {"band_gap_eV": 0.25, "gap_type": "indirect", "least_direct_gap_eV": 0.37, "sizes_of_the_largest_moments_within_atomic_spheres_μB": {"Mn": 2.57, "O": 0.12}}, "ground_state": {"method": "r²SCAN+U", "program": "dft", "energy_above_hull_meV_per_atom": 12, "band_gap_eV": 0.0, "magnetic_order": "antiferromagnetic", "kind_of_order_is_decided_in_this_method": false}, "notes_on_the_results": {"notes": ["The remaining notes are on the crystal's structure and ground state.", "The magnetic order is undecided, since the lowest states are too close to rank with confidence.", "In its magnetic order, a distortion strains the crystal by up to 0.5% and shifts atoms by up to 0.02 Å, which is averaged out in the structure that is given.", "The ground state's Fermi level lies about 0.1 eV below a gap of about 2.8 eV, with 2 holes between them for every 40 atoms. A functional without exact exchange, or a high symmetry, can spread out a carrier that the real crystal traps.", "The crystal comes out as a metal with its U, which suits insulators: a U favours moments, and an order of charges or orbitals that would open a gap can be missed."]}, "run_times": {"this_property": ["HSE06 single point with band energies, 3 runs (40 atoms, 45 k-points, spin-polarised): from 2.5 min (bands at 7 k-points) to 3.0 min (bands at 10 k-points) on 32 vCPUs (AMD EPYC), summing to 8.3 min.", "PBEsol+U single point, 6 runs (40 atoms, 9 k-points, spin-polarised): 19 to 49 s each on 4 vCPUs (AMD EPYC), summing to 3.4 min.", "PBEsol+U search for the lowest filling of the orbitals (40 atoms, 9 k-points, spin-polarised, light settings): 21 s on 4 vCPUs (AMD EPYC).", "HSE06 single point with band energies (40 atoms, 45 k-points, bands at 10 k-points, spin-polarised): 45 min on 32 vCPUs (AMD EPYC).", "Together these used 29 vCPU-hours."]}}